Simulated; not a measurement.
{"formula": "NaNdS2", "space_group": "R-3m", "property": "elastic stiffness", "method": {"name": "r²SCAN, from the stresses under strains of about 1% with the atoms relaxed, at 0 K", "program": "our DFT code", "known_error": "In our tests of r²SCAN on semiconductors and insulators without moments, the bulk modulus was typically 6% from the measured one (167 crystals), and the shear modulus 4%, mostly too high (57)."}, "notes": ["The constants are the independent ones, in Voigt's notation, with x along a and y in the plane of a and b.", "The first three moduli are a polycrystal's, as Hill's means of Reuss's and Voigt's bounds, and they give the sound speeds and the Debye temperature. The hydrostatic bulk modulus is a single crystal's, in the limit of zero pressure. The minimum conductivity is Cahill's estimate of what vibrations alone would carry in the same solid fully disordered, at high temperature, and isn't the crystal's.", "An elastically stable crystal can still have unstable vibrations.", "With 4f held in the core, any softening from those electrons' order or their response to a strain is left out. In our tests on 19 such crystals of trivalent lanthanides, eight of them elements, the bulk modulus was typically 4% from the measured one.", "The remaining notes are on the crystal's structure and ground state.", "Nd is calculated as trivalent, with its 4f electrons held in the core, so their moment and levels are left out. Its PAW file is pslibrary's, regenerated with an added f projector that was set by agreement with VASP.", "The gap in r²SCAN is usually too narrow, but the 4f levels that are left out, above all Pr's and Tb's, can really lie inside a wide gap, and make the real one narrower still."], "caution": "The crystal's structure or ground state is in some doubt; see the notes after the results.", "values": {"bulk_modulus_GPa": 44.6, "shear_modulus_GPa": 29.1, "young_modulus_GPa": 71.6, "poisson_ratio": 0.23, "elastically_stable": true, "elastic_constants_GPa": {"C11": 104, "C12": 28.5, "C13": 22.8, "C33": 60.5, "C44": 23.8, "C14": 2.4}, "density_g_per_cm3": 3.93, "hydrostatic_bulk_modulus_GPa": 43.0, "bulk_modulus_bounds_GPa": [43.0, 46.3], "shear_modulus_bounds_GPa": [28.1, 30.0], "universal_anisotropy_index": 0.42, "bulk_over_shear_modulus": 1.54, "young_moduli_along_x_y_z_GPa": [90.9, 90.9, 52.7], "linear_compressibilities_along_x_y_z_per_TPa": [5.4, 5.4, 12.5], "longitudinal_sound_speed_km_per_s": 4.61, "transverse_sound_speed_km_per_s": 2.72, "mean_sound_speed_km_per_s": 3.01, "debye_temperature_K": 309, "minimum_lattice_thermal_conductivity_W_per_m_K": 0.66}, "structure": {"cell": {"a": 4.123, "c": 19.941}, "sites": [["Na", "3a", 0, 0, 0], ["Nd", "3b", 0, 0, 0.5], ["S", "6c", 0, 0, 0.2452]], "relaxed_in": "r²SCAN", "starting_structure": "a calculated one from the Materials Project"}, "ground_state": {"method": "r²SCAN", "program": "our DFT code", "energy_above_hull_meV_per_atom": 0, "magnetic_order_without_4f_moments": "none"}, "notes_on_the_results": {"notes": ["The remaining notes are on the crystal's structure and ground state.", "Only estimates put some other structures of this formula higher, so one may still be lower. They rest partly on a stored DFT result in VASP's r²SCAN, shifted by a fit to the scale of our DFT code's r²SCAN, and partly on a structure that a learned potential relaxed, and DFT didn't."]}, "run_times": {"this_property": ["Our DFT code, r²SCAN relaxation in a fixed cell for the elastic constants, 5 runs (4 atoms, 196 k-points): from 8 s (1 step) to 18 s (3 steps) on 4 vCPUs (AMD EPYC), summing to 66 s."]}}